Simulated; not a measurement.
{"formula": "LiAsF6·3H2O", "space_group": "P6_3mc", "property": "effective masses", "method": {"name": "r²SCAN+rVV10 without spin–orbit coupling or phonons, as the bare bands' conductivity masses, averaged over each edge's carriers at 300 K", "program": "The DFT code and BoltzTraP2 26.3.1", "known_error": "We have no test on bands as narrow as its holes', whose masses depend strongly on the functional, and whose real carriers often hop as small polarons, while in our tests the electrons' masses of 12 semiconductors were 8% off HSE06's."}, "notes": ["A carrier's mass is the harmonic mean over directions.", "The distance to the next band is the least at one k-point, among the states within 0.1 eV of the edge.", "Values are capped at 50 mₑ. A heavier mass is only rough, and the interpolation's noise can make it far too light.", "The remaining notes are on the crystal's structure and ground state.", "The gap in r²SCAN+rVV10 is typically 20 to 30% too narrow, by our tests."], "values": {"electron_mass_mₑ": 0.99, "electron_masses_by_direction_mₑ": {"in the ab plane": 0.97, "along c": 1.1}, "electron_density_of_states_mass_mₑ": 0.96, "effective_density_of_conduction_states_at_300_K_per_cm3": 2.4e+19, "conduction_bottom_at": "Γ", "distance_to_the_next_conduction_band_eV": 0.8, "hole_mass_mₑ": 3.5, "hole_masses_by_direction_mₑ": {"in the ab plane": "over 50", "along c": 1.2}, "hole_density_of_states_mass_mₑ": 9.5, "effective_density_of_valence_states_at_300_K_per_cm3": 7.4e+20, "valence_top_at": "K", "distance_to_the_next_valence_band_eV": 0.12}, "structure": {"cell": {"a": 8.269, "c": 5.285}, "sites": [["Li", "2a", 0, 0, -0.0043], ["H", "12d", 0.0597, 0.3049, 0.2399], ["As", "2b", "1/3", "2/3", 0.8844], ["O", "6c", 0.1115, 0.8885, 0.2461], ["F", "6c", 0.2338, 0.7662, 0.6971], ["F", "6c", 0.4328, 0.5672, 0.076]], "relaxed_in": "r²SCAN+rVV10", "starting_structure": "a calculated one from the Materials Project"}, "ground_state": {"method": "r²SCAN+rVV10", "program": "dft", "energy_above_hull_meV_per_atom": 0, "magnetic_order": "none"}, "notes_on_the_results": {"notes": ["Holes, whose edge lies at K: 460 mₑ in the ab plane and 1.18 along c, with a harmonic mean of 3.51. Their density-of-states mass, with all bands and valleys, is 9.51 mₑ. At the edge's own wavevector, the next band lies 0.19 eV lower. Among the states within 0.1 eV of the edge, that vertical distance falls to about 0.12 eV."]}, "run_times": {"this_property": ["r²SCAN+rVV10 single point with band energies, 5 runs (34 atoms, 45 k-points): from 11 s (bands at 25 k-points) to 43 s (bands at 320 k-points) on 16 vCPUs (AMD EPYC), summing to 2.2 min.", "BoltzTraP2, band interpolation and Boltzmann transport (34 atoms, 4 bands, 175 irreducible k-points): 3 s on 4 vCPUs (Intel Xeon).", "Together these used 36 vCPU-minutes."]}}